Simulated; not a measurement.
{"formula": "SrAl2Si2O8", "space_group": "P-3c1", "property": "elastic stiffness", "method": {"name": "r²SCAN, from the stresses under strains of about 1% with the atoms relaxed, at 0 K", "program": "dft", "known_error": "In our tests of r²SCAN on semiconductors and insulators without moments, the bulk modulus was typically 6% from the measured one (167 crystals), and the shear modulus 4%, mostly too high (57)."}, "notes": ["The constants are the independent ones, in Voigt's notation, with x along a and y in the plane of a and b.", "The first three moduli are a polycrystal's, as Hill's means of Reuss's and Voigt's bounds, and they give the sound speeds and the Debye temperature. The hydrostatic bulk modulus is a single crystal's, in the limit of zero pressure. The minimum conductivity is Cahill's estimate of what vibrations alone would carry in the same solid fully disordered, at high temperature, and isn't the crystal's.", "An elastically stable crystal can still have unstable vibrations.", "The remaining notes are on the crystal's structure and ground state.", "The gap in r²SCAN is typically 20 to 30% too narrow, by our tests."], "structure": {"cell": {"a": 5.195, "c": 15.22}, "sites": [["Sr", "2b", 0, 0, 0], ["Al", "4d", "1/3", "2/3", 0.1446], ["Si", "4d", "1/3", "2/3", 0.3606], ["O", "4d", "1/3", "2/3", 0.2565], ["O", "12g", 0.0124, 0.41, 0.3993]], "relaxed_in": "r²SCAN", "starting_structure": "a calculated one from the Materials Project"}, "values": {"bulk_modulus_GPa": 96.3, "shear_modulus_GPa": 43.6, "young_modulus_GPa": 114, "poisson_ratio": 0.3, "elastically_stable": true, "elastic_constants_GPa": {"C11": 180, "C12": 77.4, "C13": 55.4, "C33": 142, "C44": 34.0, "C14": 2.5}, "density_g_per_cm3": 3.04, "hydrostatic_bulk_modulus_GPa": 95.0, "bulk_modulus_bounds_GPa": [95.0, 97.5], "shear_modulus_bounds_GPa": [42.5, 44.7], "universal_anisotropy_index": 0.28, "bulk_over_shear_modulus": 2.21, "young_moduli_along_x_y_z_GPa": [138, 138, 118], "linear_compressibilities_along_x_y_z_per_TPa": [2.85, 2.85, 4.83], "longitudinal_sound_speed_km_per_s": 7.13, "transverse_sound_speed_km_per_s": 3.79, "mean_sound_speed_km_per_s": 4.23, "debye_temperature_K": 527, "minimum_lattice_thermal_conductivity_W_per_m_K": 1.4}, "measured": ["Measured on SrAl2Si2O8 (monoclinic feldspar, C2/c): bulk modulus 84 GPa (single crystal, single-crystal XRD in diamond-anvil cell).", "Measured on SrAl2Si2O8 (triclinic, P-1): density 3.12 g/cm³.", "Measured on SrAl2Si2O8 (phase not stated): density 3.12 g/cm³."], "ground_state": {"method": "r²SCAN", "program": "dft", "energy_above_hull_meV_per_atom": 8, "magnetic_order": "none"}, "notes_on_the_results": {"notes": ["The remaining notes are on the crystal's structure and ground state.", "The crystal lies 8 meV per atom above another structure of this formula, one from OQMD in space group P2_1/c."]}, "run_times": {"this_property": ["r²SCAN relaxation in a fixed cell for the elastic constants, 5 runs (26 atoms, 72 k-points): from 5 s (1 step) to 20 s (5 steps) on 16 vCPUs (AMD EPYC), summing to 80 s."]}}